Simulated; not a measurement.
{"formula": "BiMgVO5", "space_group": "P2_1/c", "property": "point defect", "of": {"defect": "interstitial H"}, "method": {"name": "HSE06 supercell at one k-point, with the atoms held where r²SCAN left them after a search in PBEsol, and corrected for its size", "program": "VASP 6.6.1, with our DFT code for the band gap and the permittivities, and pydefect 0.10.1 for the correction"}, "notes": ["Charges from +1 to −1 were calculated, in a supercell of 96 atoms whose images lie 10.4 Å apart. There, at one mean-value k-point, away from Γ, VASP relaxed eleven defect structures with PBEsol, and then, with r²SCAN, the best at each charge that the defect held. A relaxation stops, often at its first step in the second functional, once it is predicted to gain under 4 meV more in the first or 8 meV in the second, and that gain is counted. One that runs out of steps may have up to 50 meV left. The size correction (after Kumagai and Oba) uses a static permittivity of 9 to 22 by axis.", "Only its likeliest places were calculated, so a lower one may have been missed. Only the nearest neighbours are listed, so longer bonds may be left out.", "In such a compound of Bi and V, HSE06's gap may be too wide as well as too narrow, and the levels' depths err with it.", "The remaining notes are on the crystal's structure and ground state.", "With spin–orbit coupling a gap in r²SCAN is usually too narrow, so it needn't be nearer the real one than the gap without."], "caution": "The crystal's structure or ground state is in some doubt; see the notes after the results.", "values": {"host_band_gap_eV": 4.4, "stable_charges": [1, 0], "transition_levels": [{"charges": "+1/0", "above_valence_band_eV": 2.86, "below_conduction_band_eV": 1.53}]}, "structure": {"cell": {"a": 5.31, "b": 11.605, "c": 7.847, "beta": 113.03}, "sites": [["Bi", "4e", 0.0656, 0.0947, 0.1796], ["Mg", "4e", 0.4491, 0.079, 0.8236], ["V", "4e", 0.1897, 0.6492, 0.9732], ["O", "4e", 0.1493, 0.1729, 0.6311], ["O", "4e", 0.2373, 0.0261, 0.9837], ["O", "4e", 0.2569, 0.5731, 0.1741], ["O", "4e", 0.2958, 0.5699, 0.8261], ["O", "4e", 0.3261, 0.7145, 0.5155]], "relaxed_in": "r²SCAN", "starting_structure": "a calculated one from the Materials Project"}, "ground_state": {"method": "r²SCAN", "program": "our DFT code", "energy_above_hull_meV_per_atom": 0, "magnetic_order": "none"}, "notes_on_the_results": {"notes": ["VASP then ran HSE06 on three of the defect's structures and on the perfect cell, with the atoms held. Those are the states that were stable in r²SCAN or might become so, and the hybrid hasn't tested any other charge. The valence-band top is the perfect cell's highest level, moved by r²SCAN's step from its k-point to the true top, and the gap of 4.4 eV is HSE06's by our DFT code. These values leave out spin–orbit coupling, which narrows the ground state's gap by 0.11 eV.", "As the Fermi level rises through the gap, the defect's charge goes from +1 to 0. (+1/0) lies 2.86 eV above the valence-band top and 1.53 eV below the conduction-band bottom. No negative state was found to be stable in the gap (though the crossing (0/−1) lies only 0.14 eV inside the conduction band).", "Counting from the valence-band top, the study from r²SCAN's energies, in the same gap, has (+1/0) at 3.21 eV; (0/−1) at 3.88 eV.", "At a charge of +1, it has 1 O at 1.06 Å. At a charge of 0, with one unpaired electron and 88% of the atoms' spin on one V, it has 1 O at 1.01 Å.", "The remaining notes are on the crystal's structure and ground state.", "Learned potentials relaxed some other structures of this formula and put them higher, and DFT didn't calculate them, so one may still be lower.", "The ground state's band edges weren't searched for again with spin–orbit coupling, so its gap with that may be too wide.", "Without spin–orbit coupling, a wide gap in r²SCAN of an oxide of Bi is typically within about 10% of the measured edge of absorption."], "on_the_method": {"known_error": "This sort of defect wasn't checked systematically, but donors' levels deeper than 0.1 eV were 0.3 eV from measured ones on average, and anion vacancies' 0.5 eV."}}, "run_times": {"this_property": ["Our DFT code, r²SCAN single point (32 atoms, 24 k-points): 20 s on 4 vCPUs (AMD EPYC).", "Our DFT code, HSE06 single point with band energies (32 atoms, 12 k-points, bands at 5 k-points): 3.6 min on 16 vCPUs (AMD EPYC).", "Our DFT code, r²SCAN single point with band energies (32 atoms, 48 k-points, bands at 4 k-points): 12 s on 16 vCPUs (AMD EPYC).", "Our DFT code, r²SCAN DFPT Γ-point phonons, permittivity and Born charges with their ground state (32 atoms, 24 k-points, further k-points of its own for the field's response): 99 s on 16 vCPUs (AMD EPYC).", "pydefect, finite-size charge corrections, 13 runs: 2 to 5 s each on 4 vCPUs (Intel Xeon), summing to 31 s.", "Its runs, timed or not, include those on the perfect crystal, and the semilocal search for the defect's structures."]}}